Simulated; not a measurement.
{"material": "amorphous SiO₂/largely crystalline HfO₂ with an oxide layer of 75% P and 25% Zr", "family": "dipole layers between amorphous silica and largely crystalline hafnia", "design": {"dopant": "Zr", "codopant": "P", "share": 75}, "added_cations_1e14_per_cm2": {"P": 5.44, "Zr": 1.81}, "method": "Learned potentials made this structure. NEP89 quenched the two films, and PET-MAD relaxed them, and then, with every mass set to 25 u, melted the middle of the stack at 5000 K, held it at 3200 K for 4.5 ps, cooled it to 1400 K in 9 ps and then to 100 K, and relaxed it. r²SCAN at 500 eV (PAW, Γ point, dipole correction) then relaxed it for up to 12 steps, towards 0.12 eV/Å. Atoms tagged 0 stayed where the potentials put them, and those tagged 2 moved as one body. The undoped stacks' and crystalline oxides' values were calculated beforehand in the DFT code, with the same PAW files. A threshold shift is the vacuum step of a blank, which is the same stack with a layer of HfO₂, less this stack's. In trials with P alone, no chain of bonds joined the silica to the hafnia in 3 of 16 cells. The shift of such a cell is that of two separate faces with the oxide between them, and not of a bonded gate stack.", "check_against_measurements": "This method missed its check: for six elements, differences between mean shifts were 0.32 V off, where 0.25 was allowed and predicting no change gives 0.44. That supports a large change's direction, and not its size. The other quantities are unchecked. No measured shift was compared for P. No measured shift was compared for Zr.", "limits": "There is no silicon channel, gate metal or fixed charge, and the layer was put at the interface by hand. The potentials have no explicit long-range electrostatics. PET-MAD's energies favour large dipoles more than r²SCAN's do, so it probably exaggerates differences between layers. The slab's free faces can set its gap. The melt's height is fixed by an assumed volume for each oxide, which the added thickness mostly repeats.", "note": "This is one small glass. Its step scatters from glass to glass by 0.6 to 1.2 V, depending on the layer, so only the mean of many is a prediction. A state's shares are as the DFT code divides it among the atoms, and another division would give other shares.", "zero_of_the_shifts": "The blank only adds HfO₂ to HfO₂, which should shift nothing, yet its vacuum step lies 0.26 ± 0.05 V from that of the stack with no layer, for an unknown cause. So the zero of these shifts is unsure by about that much, and those from the blank were mostly more negative than the measured ones.", "threshold_shift_of_all_cells_V": {"mean": -0.471, "standard_error": 0.108, "cells": 128, "mean_from_the_stack_with_no_layer": -0.206}, "r2SCAN": {"vacuum_step_hafnia_less_silica_eV": -0.817, "slab_gap_eV": 4.178, "highest_filled_state_shares": {"O": 0.95, "Si": 0.0, "Hf": 0.05, "P": 0.0, "Zr": 0.0}, "lowest_empty_state_shares": {"O": 0.37, "Si": 0.0, "Hf": 0.59, "P": 0.0, "Zr": 0.03}, "threshold_shift_V": -0.601, "largest_force_left_eV_per_angstrom": 0.088, "dopants": {"P": {"effective_coordination_number": 3.97, "oxygen_bond_angstrom": 1.535, "share_of_its_oxygens_on_Si": 0.12, "share_of_its_oxygens_on_Hf": 0.79}, "Zr": {"effective_coordination_number": 4.63, "oxygen_bond_angstrom": 2.026, "share_of_its_oxygens_on_Si": 0.2, "share_of_its_oxygens_on_Hf": 0.6}}, "Si_O_Si_bridges": 44, "oxygens_on_one_Si": 8, "O_O_bonds": 0}, "structure_from_the_learned_potentials": {"cell_angstrom": [10.5, 10.5, 30.0], "elements": "O O O O O O Si O O O O O Si Si O O Si O O Si O O Si Si O O O Si O Si Si O O O O O Si O O O Si O O Si Si Si O Si Si Si Si Si O O Si Si O O O O O Si O O Si O O O O O O O Hf O Hf Hf O Hf Hf Hf O Hf O O O O O O O Hf Hf O Hf Hf O O O O Hf O O O Hf O O O O Hf O O O O O Hf O O O Hf Hf Hf O Hf O O O Hf Hf O O O O O O O O O O Hf Hf O O O Hf O P P O O O P Zr P O O O O P O O O O O O P O O Zr O O O O", "tags": "110111010000111101000011111101010110011010100010111110011111100110000001211121212222122121212111212211212112111221112111122221221122122221211122111111111111111111111111111", "positions_angstrom": [[8.416, 4.093, 11.385], [4.137, 1.902, 12.36], [5.738, 10.232, 6.228], [7.57, 5.306, 18.978], [3.416, 3.826, 15.444], [4.899, 1.892, 9.864], [6.43, 6.566, 7.456], [3.713, 4.674, 13.086], [1.25, 0.537, 7.341], [0.655, 1.933, 5.221], [3.642, 8.702, 6.666], [6.142, 5.999, 8.978], [7.208, 5.361, 14.233], [5.196, 7.031, 9.92], [10.081, 1.27, 8.984], [7.862, 9.948, 10.886], [0.728, 7.141, 7.857], [2.282, 1.981, 9.301], [9.621, 7.134, 5.31], [8.644, 1.46, 8.195], [10.139, 5.967, 7.614], [3.02, 0.403, 5.548], [4.966, 5.202, 12.178], [0.072, 1.987, 12.589], [8.882, 7.474, 10.139], [0.007, 3.588, 12.883], [10.351, 8.527, 11.674], [9.532, 4.757, 12.346], [0.461, 9.756, 5.115], [6.556, 9.222, 11.691], [0.999, 1.764, 8.378], [4.494, 6.365, 11.21], [2.16, 6.698, 7.205], [0.97, 7.228, 9.473], [6.816, 1.99, 11.699], [4.944, 6.432, 6.742], [1.363, 0.512, 5.724], [7.916, 2.409, 9.325], [9.397, 1.69, 11.536], [7.773, 0.113, 7.969], [3.602, 1.034, 9.473], [8.379, 9.39, 5.799], [10.444, 5.847, 11.588], [7.14, 9.61, 6.856], [4.124, 10.233, 6.605], [3.674, 7.267, 7.377], [5.337, 3.983, 11.238], [10.28, 2.947, 6.205], [10.411, 7.184, 10.67], [8.746, 8.646, 11.31], [2.92, 0.803, 12.166], [8.141, 2.52, 10.933], [9.995, 6.067, 19.33], [0.056, 8.493, 7.262], [9.87, 8.713, 5.809], [5.296, 2.39, 11.338], [1.504, 1.569, 12.042], [2.951, 10.4, 13.482], [6.259, 5.705, 12.988], [7.644, 8.187, 12.448], [10.291, 1.223, 13.997], [9.252, 5.818, 6.258], [8.962, 2.128, 6.743], [5.823, 8.407, 10.488], [9.556, 1.735, 15.323], [9.746, 4.379, 5.614], [3.961, 7.389, 8.972], [6.796, 8.162, 7.519], [7.65, 5.815, 6.664], [4.055, 0.388, 8.099], [0.745, 3.134, 7.521], [3.211, 0.066, 10.729], [5.22, 6.651, 23.355], [8.721, 0.931, 21.236], [10.446, 9.787, 17.887], [0.067, 5.218, 15.636], [5.219, 2.767, 24.828], [6.834, 7.762, 20.791], [3.469, 4.063, 24.458], [6.117, 3.894, 18.486], [1.72, 2.767, 24.83], [6.971, 9.314, 24.455], [10.47, 0.284, 23.069], [6.969, 2.813, 22.873], [4.241, 4.409, 20.284], [5.222, 8.019, 24.826], [5.219, 10.459, 24.88], [4.856, 1.239, 21.099], [3.468, 2.812, 22.873], [0.063, 7.595, 20.591], [3.47, 9.313, 24.455], [1.23, 4.312, 16.905], [6.967, 4.063, 24.458], [0.426, 2.657, 17.804], [5.825, 9.482, 20.777], [0.281, 0.986, 18.991], [3.47, 0.285, 23.066], [4.854, 5.282, 17.524], [8.718, 6.649, 23.356], [10.473, 8.064, 22.869], [3.315, 7.815, 17.138], [6.828, 2.594, 19.73], [10.47, 9.311, 24.457], [1.905, 1.39, 21.231], [3.471, 5.536, 23.069], [9.449, 3.731, 18.629], [6.788, 6.206, 15.495], [1.719, 6.649, 23.353], [9.864, 3.264, 15.725], [3.234, 0.388, 18.943], [4.946, 8.476, 14.745], [8.72, 8.018, 24.827], [8.719, 10.46, 24.885], [6.865, 0.812, 20.43], [7.95, 1.546, 15.113], [1.521, 9.325, 21.013], [10.471, 2.811, 22.876], [0.161, 0.349, 20.861], [3.187, 4.054, 17.511], [3.432, 2.596, 20.337], [7.377, 7.963, 18.885], [5.221, 1.4, 23.355], [3.471, 8.062, 22.871], [1.719, 5.209, 24.881], [5.219, 5.209, 24.882], [5.117, 7.194, 16.19], [1.72, 1.399, 23.357], [8.721, 2.768, 24.83], [8.722, 9.078, 17.11], [1.926, 3.272, 19.137], [8.716, 5.209, 24.884], [6.968, 5.535, 23.068], [9.766, 9.3, 19.782], [6.973, 8.064, 22.87], [1.719, 8.018, 24.825], [6.972, 0.287, 23.068], [1.721, 10.458, 24.883], [3.535, 9.803, 20.749], [10.469, 4.063, 24.46], [1.097, 6.846, 16.428], [5.345, 6.594, 21.241], [1.67, 6.517, 21.232], [8.722, 1.4, 23.359], [10.467, 5.535, 23.07], [7.37, 9.107, 17.863], [3.112, 4.977, 14.486], [1.607, 5.182, 14.285], [6.975, 3.73, 14.425], [5.552, 1.732, 14.918], [6.744, 2.508, 15.351], [3.467, 6.265, 20.422], [2.913, 0.485, 17.381], [9.139, 5.633, 17.035], [2.445, 5.954, 18.479], [6.223, 8.828, 16.928], [4.414, 2.739, 18.435], [9.034, 5.221, 18.52], [3.769, 6.231, 14.99], [6.777, 3.02, 16.784], [7.259, 10.472, 18.587], [10.029, 0.988, 16.665], [3.729, 8.134, 19.823], [8.706, 7.119, 21.281], [2.019, 7.195, 17.606], [1.757, 10.025, 17.055], [5.685, 10.106, 12.652], [4.683, 10.326, 14.436], [4.087, 0.179, 16.505], [8.855, 5.406, 13.778], [2.325, 1.892, 17.054], [1.11, 8.057, 18.548]]}, "structure_after_r2SCAN": {"cell_angstrom": [10.5, 10.5, 30.0], "elements": "O O O O O O Si O O O O O Si Si O O Si O O Si O O Si Si O O O Si O Si Si O O O O O Si O O O Si O O Si Si Si O Si Si Si Si Si O O Si Si O O O O O Si O O Si O O O O O O O Hf O Hf Hf O Hf Hf Hf O Hf O O O O O O O Hf Hf O Hf Hf O O O O Hf O O O Hf O O O O Hf O O O O O Hf O O O Hf Hf Hf O Hf O O O Hf Hf O O O O O O O O O O Hf Hf O O O Hf O P P O O O P Zr P O O O O P O O O O O O P O O Zr O O O O", "tags": "110111010000111101000011111101010110011010100010111110011111100110000001211121212222122121212111212211212112111221112111122221221122122221211122111111111111111111111111111", "positions_angstrom": [[8.494, 4.03, 11.414], [4.187, 1.829, 12.378], [5.738, 10.232, 6.228], [7.777, 5.156, 19.075], [3.608, 3.763, 15.507], [4.923, 1.816, 9.884], [6.43, 6.566, 7.456], [3.852, 4.597, 13.135], [1.25, 0.537, 7.341], [0.655, 1.933, 5.221], [3.642, 8.702, 6.666], [6.142, 5.999, 8.978], [7.346, 5.225, 14.24], [5.198, 7.016, 9.926], [10.084, 1.26, 8.975], [7.916, 9.855, 10.89], [0.728, 7.141, 7.857], [2.282, 1.949, 9.312], [9.621, 7.134, 5.31], [8.644, 1.46, 8.195], [10.139, 5.967, 7.614], [3.02, 0.403, 5.548], [5.066, 5.13, 12.181], [0.124, 1.896, 12.616], [8.909, 7.351, 10.16], [0.093, 3.501, 12.902], [10.362, 8.428, 11.692], [9.632, 4.678, 12.361], [0.461, 9.756, 5.115], [6.594, 9.162, 11.686], [0.999, 1.764, 8.378], [4.584, 6.326, 11.248], [2.16, 6.698, 7.205], [0.987, 7.216, 9.468], [6.858, 1.942, 11.71], [4.944, 6.432, 6.742], [1.363, 0.512, 5.724], [7.94, 2.394, 9.348], [9.442, 1.621, 11.559], [7.773, 0.113, 7.969], [3.602, 0.996, 9.49], [8.379, 9.39, 5.799], [10.545, 5.75, 11.569], [7.14, 9.61, 6.856], [4.124, 10.233, 6.605], [3.674, 7.267, 7.377], [5.357, 3.92, 11.203], [10.28, 2.947, 6.205], [10.448, 7.099, 10.678], [8.763, 8.532, 11.319], [2.981, 0.715, 12.201], [8.191, 2.47, 10.959], [10.209, 5.927, 19.397], [0.056, 8.493, 7.262], [9.87, 8.713, 5.809], [5.335, 2.328, 11.346], [1.557, 1.466, 12.082], [3.054, 10.292, 13.506], [6.38, 5.545, 13.001], [7.638, 8.084, 12.431], [10.359, 1.124, 14.02], [9.252, 5.818, 6.258], [8.962, 2.128, 6.743], [5.818, 8.402, 10.476], [9.71, 1.609, 15.402], [9.746, 4.379, 5.614], [3.961, 7.389, 8.972], [6.796, 8.162, 7.519], [7.65, 5.815, 6.664], [4.055, 0.388, 8.099], [0.745, 3.134, 7.521], [3.236, 0.012, 10.738], [5.446, 6.46, 23.448], [8.937, 0.778, 21.324], [10.654, 9.642, 17.969], [0.26, 5.086, 15.736], [5.446, 2.576, 24.922], [7.06, 7.582, 20.896], [3.696, 3.872, 24.552], [6.317, 3.753, 18.558], [1.946, 2.577, 24.924], [7.197, 9.123, 24.549], [10.696, 0.094, 23.163], [7.196, 2.623, 22.967], [4.406, 4.249, 20.354], [5.449, 7.828, 24.92], [5.446, 10.269, 24.974], [5.06, 1.062, 21.173], [3.694, 2.622, 22.967], [0.281, 7.427, 20.682], [3.696, 9.123, 24.549], [1.414, 4.158, 16.972], [7.194, 3.872, 24.552], [0.628, 2.497, 17.885], [6.077, 9.315, 20.875], [0.491, 0.831, 19.071], [3.696, 0.095, 23.16], [5.052, 5.164, 17.603], [8.944, 6.459, 23.45], [10.7, 7.873, 22.963], [3.524, 7.685, 17.232], [7.002, 2.424, 19.787], [10.696, 9.12, 24.551], [2.14, 1.206, 21.311], [3.697, 5.345, 23.162], [9.657, 3.594, 18.69], [6.926, 6.058, 15.512], [1.946, 6.459, 23.447], [10.022, 3.143, 15.775], [3.446, 0.261, 19.011], [5.164, 8.416, 14.828], [8.947, 7.828, 24.92], [8.946, 10.269, 24.979], [7.079, 0.654, 20.52], [8.096, 1.392, 15.244], [1.747, 9.166, 21.109], [10.697, 2.62, 22.97], [0.375, 0.193, 20.948], [3.383, 3.938, 17.585], [3.633, 2.418, 20.384], [7.658, 7.824, 19.013], [5.447, 1.209, 23.449], [3.697, 7.872, 22.965], [1.946, 5.018, 24.975], [5.446, 5.019, 24.976], [5.303, 7.084, 16.247], [1.946, 1.209, 23.451], [8.948, 2.578, 24.924], [8.929, 8.932, 17.185], [2.124, 3.115, 19.206], [8.942, 5.018, 24.978], [7.195, 5.345, 23.162], [9.998, 9.147, 19.878], [7.2, 7.873, 22.964], [1.946, 7.827, 24.918], [7.199, 0.097, 23.161], [1.947, 10.268, 24.977], [3.742, 9.656, 20.85], [10.695, 3.873, 24.553], [1.311, 6.704, 16.519], [5.57, 6.41, 21.329], [1.889, 6.35, 21.325], [8.948, 1.21, 23.452], [10.694, 5.345, 23.164], [7.597, 8.944, 17.973], [3.276, 4.901, 14.544], [1.766, 5.063, 14.354], [7.207, 3.582, 14.446], [5.709, 1.638, 14.932], [6.909, 2.389, 15.392], [3.688, 6.121, 20.513], [3.113, 0.35, 17.454], [9.317, 5.51, 17.115], [2.645, 5.816, 18.565], [6.419, 8.636, 17.086], [4.614, 2.619, 18.489], [9.237, 5.084, 18.596], [3.928, 6.167, 15.029], [6.913, 2.927, 16.814], [7.485, 10.318, 18.68], [10.239, 0.848, 16.718], [3.954, 7.991, 19.924], [8.935, 6.939, 21.378], [2.227, 7.062, 17.697], [1.962, 9.885, 17.128], [5.755, 10.056, 12.667], [4.793, 10.24, 14.471], [4.283, 0.051, 16.564], [8.968, 5.341, 13.769], [2.525, 1.755, 17.117], [1.329, 7.924, 18.641]]}, "run_times": ["melt and quench of 2 cells with the learned potential PET-MAD, 64 runs (171 atoms): 2,041 to 5,690 s each on 4 vCPUs (AMD EPYC, Intel Xeon).", "r²SCAN relaxation, 128 runs (171 atoms): 149 to 889 s each on 16 vCPUs (AMD EPYC, Intel Xeon).", "HSE06 single point, 4 runs (171 atoms): 454 to 640 s each on 16 vCPUs (AMD EPYC, Intel Xeon)."]}